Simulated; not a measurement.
{"series": "Binding of C₃H₄N₂, to give Sn(II) with n × imidazole, at a net charge of +2", "what_changes": "the number of ligands, n", "about": "These values are gathered from the members' own records, and the series may have further members that aren't given here. A pair of members is compared in the methods that have both. The methods disagree on it if two put it in opposite orders, each by more than any stated margin, and it's otherwise too close to tell if one is within that margin. Signs are counted likewise. A percentage is null where the mean size is within the margin. Agreement between methods doesn't show that they're right.", "quantities": [{"quantity": "log₁₀ K of binding, with 12 outer waters", "methods_and_checks": ["Single points in def2-TZVPD and SMD water, with any CCSD(T) in a local approximation (DLPNO) and near its basis limit, on B3LYP-D4's structures and vibrations of the lowest forms that a learned potential proposed, at 25 °C. Any CCSD(T) has ωB97M-V's outer waters. All methods share their arrangements, which scatter by about 6 kJ/mol a solute, so small differences between members may be chance. Against 553 binding constants that were measured, or follow from measured constants, ωB97M-V's values with 12 outer waters were 2.5 powers of ten off on average (50% of their mean size), with a mean error of +1.8. The other methods' average misses were: PBE0-D3(BJ) 3.3, r²SCAN-D4 2.9, CCSD(T) 2.5 (on 131). Between like-charged cases that differ only in the ion or the ligand, the 2741 changes were off by 67% of their measured mean size, and 92% of the 1754 of a power of ten or more had the right sign. Within one oxidation state, the 2708 changes were off by 67% of their measured mean size, and 92% of the 1736 of a power of ten or more had the right sign. The check of ωB97M-V, whose marks were 2 powers of ten, 50% and 85%, was missed."], "members": [{"member": "n = 1", "note": "[Sn(H₂O)₅]²⁺ + C₃H₄N₂ ⇌ [Sn(C₃H₄N₂)(H₂O)₃]²⁺ + 2 H₂O.", "ωB97M-V": 1.9, "PBE0-D3(BJ)": 3.1, "r²SCAN-D4": 1.9, "CCSD(T)": 3.4}, {"member": "n = 2", "note": "[Sn(C₃H₄N₂)(H₂O)₃]²⁺ + C₃H₄N₂ ⇌ [Sn(C₃H₄N₂)₂(H₂O)₂]²⁺ + H₂O.", "ωB97M-V": 5.3, "PBE0-D3(BJ)": 3.7, "r²SCAN-D4": 3.5, "CCSD(T)": 5.8}], "agreement": {"margin": 0.5, "all methods": {"on_each_member's_sign": {"agree": 2, "disagree": 0}, "on_each_pair's_order": {"agree": 1, "disagree": 0}}, "PBE0-D3(BJ) against ωB97M-V": {"on_each_member's_sign": {"agree": 2, "disagree": 0}, "on_each_pair's_order": {"agree": 1, "disagree": 0}, "mean_difference": -0.2, "mean_absolute_difference_as_percent_of_the_mean_size": 38.9, "mean_absolute_difference_in_changes_between_members_as_percent_of_their_mean_size": 82.4}, "r²SCAN-D4 against ωB97M-V": {"on_each_member's_sign": {"agree": 2, "disagree": 0}, "on_each_pair's_order": {"agree": 1, "disagree": 0}, "mean_difference": -0.9, "mean_absolute_difference_as_percent_of_the_mean_size": 25.0, "mean_absolute_difference_in_changes_between_members_as_percent_of_their_mean_size": 52.9}, "CCSD(T) against ωB97M-V": {"on_each_member's_sign": {"agree": 2, "disagree": 0}, "on_each_pair's_order": {"agree": 1, "disagree": 0}, "mean_difference": 1.0, "mean_absolute_difference_as_percent_of_the_mean_size": 27.8, "mean_absolute_difference_in_changes_between_members_as_percent_of_their_mean_size": 29.4}}}, {"quantity": "log₁₀ K of binding, with no outer waters", "methods_and_checks": ["Single points in def2-TZVPD and SMD water, with any CCSD(T) in a local approximation (DLPNO) and near its basis limit, on B3LYP-D4's structures and vibrations of the lowest forms that a learned potential proposed, at 25 °C. Each species' form was chosen by ωB97M-V, allowing for outer waters, and so needn't be its lowest without them, or in another method. Against 553 binding constants that were measured, or follow from measured constants, ωB97M-V's values with no outer waters were 9.3 powers of ten off on average (185% of their mean size), with a mean error of +9.3. The other methods' average misses were: PBE0-D3(BJ) 10.0, r²SCAN-D4 10.1, LC-ωPBE-D3(BJ) 10.4, CCSD(T) 9.1 (on 188). Between like-charged cases that differ only in the ion or the ligand, the 2741 changes were off by 121% of their measured mean size, and 93% of the 1754 of a power of ten or more had the right sign. Within one oxidation state, the 2708 changes were off by 120% of their measured mean size, and 93% of the 1736 of a power of ten or more had the right sign. The check of ωB97M-V, whose marks were 2 powers of ten, 50% and 85%, was missed."], "members": [{"member": "n = 1", "note": "[Sn(H₂O)₅]²⁺ + C₃H₄N₂ ⇌ [Sn(C₃H₄N₂)(H₂O)₃]²⁺ + 2 H₂O.", "ωB97M-V": 5.1, "PBE0-D3(BJ)": 5.6, "r²SCAN-D4": 4.6, "LC-ωPBE-D3(BJ)": 7.2, "CCSD(T)": 6.6}, {"member": "n = 2", "note": "[Sn(C₃H₄N₂)(H₂O)₃]²⁺ + C₃H₄N₂ ⇌ [Sn(C₃H₄N₂)₂(H₂O)₂]²⁺ + H₂O.", "ωB97M-V": 3.4, "PBE0-D3(BJ)": 4.0, "r²SCAN-D4": 3.4, "LC-ωPBE-D3(BJ)": 4.9, "CCSD(T)": 3.9}], "agreement": {"margin": 0.5, "all methods": {"on_each_member's_sign": {"agree": 2, "disagree": 0}, "on_each_pair's_order": {"agree": 1, "disagree": 0}}, "PBE0-D3(BJ) against ωB97M-V": {"on_each_member's_sign": {"agree": 2, "disagree": 0}, "on_each_pair's_order": {"agree": 1, "disagree": 0}, "mean_difference": 0.55, "mean_absolute_difference_as_percent_of_the_mean_size": 12.9, "mean_absolute_difference_in_changes_between_members_as_percent_of_their_mean_size": 5.9}, "r²SCAN-D4 against ωB97M-V": {"on_each_member's_sign": {"agree": 2, "disagree": 0}, "on_each_pair's_order": {"agree": 1, "disagree": 0}, "mean_difference": -0.25, "mean_absolute_difference_as_percent_of_the_mean_size": 5.9, "mean_absolute_difference_in_changes_between_members_as_percent_of_their_mean_size": 29.4}, "LC-ωPBE-D3(BJ) against ωB97M-V": {"on_each_member's_sign": {"agree": 2, "disagree": 0}, "on_each_pair's_order": {"agree": 1, "disagree": 0}, "mean_difference": 1.8, "mean_absolute_difference_as_percent_of_the_mean_size": 42.4, "mean_absolute_difference_in_changes_between_members_as_percent_of_their_mean_size": 35.3}, "CCSD(T) against ωB97M-V": {"on_each_member's_sign": {"agree": 2, "disagree": 0}, "on_each_pair's_order": {"agree": 1, "disagree": 0}, "mean_difference": 1.0, "mean_absolute_difference_as_percent_of_the_mean_size": 23.5, "mean_absolute_difference_in_changes_between_members_as_percent_of_their_mean_size": 58.8}}}, {"quantity": "the product's shortest bond from the centre to that ligand, in Å", "methods_and_checks": ["B3LYP-D4 in C-PCM water, with no outer waters. Each species' form was chosen by ωB97M-V, allowing for outer waters, and so needn't be its lowest without them, or in another method."], "members": [{"member": "n = 1", "note": "In [Sn(C₃H₄N₂)(H₂O)₃]²⁺.", "B3LYP-D4": 2.252}, {"member": "n = 2", "note": "In [Sn(C₃H₄N₂)₂(H₂O)₂]²⁺.", "B3LYP-D4": 2.263}]}]}